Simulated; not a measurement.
{"material": "Ga(010) on Al₂O₃(0001) (corundum structure)", "family": "metal films on oxides and halides", "design": {"metal": "Ga(010)", "substrate": "Al2O3(0001)"}, "interface": "Ga(010) on Al₂O₃(0001) (corundum structure)", "metal_structure": "α-gallium", "model": "A clean film on a clean face, at 0 K. It is strained to a common cell with at least six of its atoms to a layer, and never to a smaller one or a multiple of that, even where the two lattices match, so it usually meets the face at many different sites. The work of adhesion is the work to part them, or twice the metal's surface energy if that is less. The contact angle follows from it by the Young–Dupré equation.", "method": "r²SCAN+rVV10 with PAW at 450 eV, in the DFT code. The learned potential PET-MAD searched for the face's reconstruction and the film's placing, and DFT relaxed the lowest that it found, with the ceramic's lower half held and the film's outer layers rigid. There is no dipole correction. Each material's crystal and surface energy, and an insulator's band edges, were calculated once beforehand, and aren't among this design's timed runs.", "check_against_measurements": {"summary": "The work of adhesion was compared with published wetting, mostly read at second hand (Harding 1970, Ogino 1973, Li 1992, Gladkikh 2015, and others). Nearly all is of liquid drops, whose works were divided by 0.78, the median ratio of the liquids' measured tensions to the calculated surface energies. On 46 pairs, changes were 0.73 J/m² off, against 0.84 for predicting none, but changes of substrate alone were no better than predicting none, and Fe, Co and Ni on silica came out about 1 J/m² too low. So the least change is supported only for a change of metal. A single contact angle, fitted to all pairs, does better, at 0.60. Pairs that reacted in the laboratory were left out, though some are allowed here, such as Ti on MgO. The angle was not scored, and the height and the barrier are unchecked. Three pairs that were found later, on Y₂O₃ and BaTiO₃, were missed by 0.4 to 0.6 J/m², and leave those figures nearly as they are. Only 16 of the listed crystals were compared, so the rest are unchecked, as are films of Sb, Bi and compounds.", "properties": {"work of adhesion": {"bar": "missed, with an error in a change of 0.73 J/m² where at most 0.45 was allowed, and 73% of signs right where 80% were needed", "least_change_taken_as_resolved": "0.8 J/m²"}}, "failed": {"a work of adhesion's change between two substrates": "an error in a change of 0.68 J/m², against a bar of 0.45 and 0.60 for predicting no change"}}, "warnings": ["To fit the cell, the film is strained by over 7% in one direction, far more than a thick film would hold. The work to part is that strained film's, while the metal's surface energy, which sets the contact angle and caps the work of adhesion, is the unstrained one."], "caution": "Some of these results are doubtful; see the notes after them.", "work_of_adhesion_J_per_m2": 1.09, "work_to_part_J_per_m2": 1.09, "work_to_part_before_sides_relax_J_per_m2": 2.72, "work_to_part_by_PET_MAD_J_per_m2": 0.9, "given_back_as_sides_relax_J_per_m2": {"film": 0.43, "ceramic": 1.2}, "contact_angle_degrees": 100, "metal_surface_energy_J_per_m2": 1.32, "ceramic_surface_energy_mean_of_both_faces_J_per_m2": 2.13, "first_layer_above_highest_ceramic_atom_angstrom": 2.23, "first_layer_to_nearest_ceramic_atom": {"Ga–Al": {"least_angstrom": 2.53, "mean_angstrom": 2.95, "film_atoms": 10, "film_atoms_near_the_least": 6, "near_means_within_angstrom": 0.35}, "Ga–O": {"least_angstrom": 1.94, "mean_angstrom": 3.19, "film_atoms": 10, "film_atoms_near_the_least": 2, "near_means_within_angstrom": 0.35}}, "in_the_top_angstrom_of_a_cell_of_the_bare_face": "1 Al and 3 O", "area_angstrom2": 97.8, "film_principal_strains": [0.078, -0.0944], "angle_as_laid_between_film_shortest_in_plane_bond_and_face_shortest_repeat_degrees": 2.9, "k_mesh": [5, 2, 1], "electron_barrier_with_HSE06_edges_eV": 4.73, "ceramic_HSE06_gap_on_its_mesh_eV": 8.16, "barrier_range_over_the_middle_atoms_eV": 1.41, "barrier_definition": "The bulk's HSE06 conduction edge, lined up on the electrostatic potential at the slab's middle atoms, less the slab's r²SCAN+rVV10 Fermi level. The range is the span of those atoms' line-ups. That span is between single sites of a thin, relaxed slab, and isn't the mean's error. In 173 test designs the innermost atoms alone moved the mean by at most about 0.25 eV.", "bulk_HSE06_and_r2SCAN_edges_seconds_on_16_CPUs": 27, "crystals": ["Ga is indexed in Cmce, with a = 4.461 Å, b = 7.564 Å, c = 4.491 Å, as DFT relaxed it."], "structure_relaxed_by_PET_MAD": {"cell_angstrom": [[4.752, 0.0, 0.0], [-2.376, 20.577, 0.0], [0.0, 0.0, 30.01]], "elements": ["Al", "Al", "Al", "Al", "Al", "O", "O", "O", "O", "O", "O", "O", "O", "O", "O", "O", "O", "O", "O", "O", "Al", "Al", "Al", "Al", "Al", "Al", "Al", "Al", "Al", "Al", "O", "O", "O", "O", "O", "O", "O", "O", "O", "O", "O", "O", "O", "O", "O", "Al", "Al", "Al", "Al", "Al", "Al", "Al", "Al", "Al", "Al", "O", "O", "O", "O", "O", "O", "O", "O", "O", "O", "O", "O", "O", "O", "O", "Al", "Al", "Al", "Al", "Al", "Al", "Al", "Al", "Al", "Al", "O", "O", "O", "O", "O", "O", "O", "O", "O", "O", "O", "O", "O", "O", "O", "Al", "Al", "Al", "Al", "Al", "Ga", "Ga", "Ga", "Ga", "Ga", "Ga", "Ga", "Ga", "Ga", "Ga", "Ga", "Ga", "Ga", "Ga", "Ga", "Ga", "Ga", "Ga", "Ga", "Ga", "Ga", "Ga", "Ga", "Ga", "Ga", "Ga", "Ga", "Ga", "Ga", "Ga", "Ga", "Ga", "Ga", "Ga", "Ga", "Ga", "Ga", "Ga", "Ga", "Ga", "Ga", "Ga", "Ga", "Ga", "Ga", "Ga", "Ga", "Ga", "Ga", "Ga", "Ga", "Ga", "Ga", "Ga", "Ga", "Ga", "Ga", "Ga", "Ga", "Ga"], "positions_angstrom": [[-0.002, 2.741, 5.5], [2.374, 6.857, 5.5], [-0.002, 10.972, 5.5], [2.374, 15.088, 5.5], [-0.002, 19.203, 5.5], [3.876, 1.307, 5.658], [1.5, 5.422, 5.658], [-0.876, 9.538, 5.658], [1.5, 13.653, 5.658], [-0.876, 17.768, 5.658], [1.678, 2.702, 5.659], [-0.698, 6.817, 5.659], [1.678, 10.933, 5.659], [-0.698, 15.048, 5.659], [1.678, 19.164, 5.659], [1.569, 0.101, 5.658], [3.945, 4.216, 5.658], [1.569, 8.332, 5.658], [-0.807, 12.447, 5.658], [1.569, 16.563, 5.658], [2.374, 20.575, 6.536], [2.374, 4.114, 6.536], [-0.002, 8.229, 6.536], [2.374, 12.344, 6.536], [-0.002, 16.46, 6.536], [2.375, 1.37, 6.803], [-0.001, 5.486, 6.803], [2.375, 9.601, 6.803], [-0.001, 13.716, 6.803], [2.375, 17.832, 6.803], [0.897, 20.573, 7.804], [0.897, 4.111, 7.804], [3.273, 8.226, 7.804], [0.897, 12.342, 7.804], [-1.479, 16.457, 7.804], [3.118, 2.836, 7.804], [0.742, 6.952, 7.804], [3.118, 11.067, 7.804], [0.742, 15.183, 7.804], [-1.635, 19.298, 7.804], [0.735, 1.281, 7.804], [3.111, 5.396, 7.804], [0.735, 9.512, 7.804], [3.111, 13.627, 7.804], [0.735, 17.742, 7.804], [0.0, 2.744, 8.661], [2.376, 6.859, 8.661], [-0.0, 10.974, 8.661], [2.376, 15.09, 8.661], [-0.0, 19.205, 8.661], [0.001, -0.006, 9.155], [2.377, 4.08, 9.132], [0.001, 8.249, 9.154], [2.37, 12.328, 9.126], [-0.0, 16.499, 9.16], [1.457, 2.774, 10.007], [3.845, 6.843, 10.009], [1.452, 10.994, 9.984], [-0.919, 15.061, 10.003], [1.472, 19.197, 9.963], [4.019, 4.044, 9.967], [1.635, 8.108, 10.018], [-0.739, 12.264, 9.966], [1.63, 16.313, 10.012], [-0.725, 20.497, 9.983], [4.013, 1.494, 9.959], [1.675, 5.591, 10.032], [-0.758, 9.711, 9.963], [1.663, 13.8, 10.027], [-0.758, 17.934, 9.982], [2.389, 1.345, 11.004], [0.017, 5.472, 10.758], [2.371, 9.596, 10.992], [0.011, 13.718, 10.758], [2.385, 17.87, 11.006], [0.0, 2.692, 11.238], [2.37, 6.876, 11.331], [-0.024, 10.975, 11.223], [2.345, 15.111, 11.316], [0.016, 19.242, 11.264], [0.881, 1.44, 12.147], [3.189, 5.484, 12.33], [0.881, 9.712, 12.088], [-1.623, 13.686, 12.331], [0.886, 17.899, 12.07], [3.139, 0.058, 12.128], [0.693, 4.241, 12.161], [3.096, 8.266, 12.158], [0.655, 12.468, 12.15], [-1.687, 16.48, 12.156], [3.191, 2.662, 12.069], [0.71, 6.83, 12.246], [3.181, 10.88, 12.088], [0.67, 15.025, 12.232], [-1.553, 19.138, 12.15], [2.403, 20.584, 12.686], [2.34, 3.934, 12.783], [-0.039, 8.428, 12.771], [2.282, 12.142, 12.806], [-0.063, 16.645, 12.716], [4.664, 13.762, 13.518], [4.746, 17.404, 15.159], [3.009, 21.61, 15.335], [2.366, 26.103, 13.518], [2.597, 29.759, 15.243], [4.969, 13.59, 15.912], [6.344, 19.471, 15.417], [4.613, 23.854, 15.29], [3.016, 25.982, 15.841], [4.22, 32.01, 15.301], [2.521, 13.439, 17.001], [1.959, 17.182, 16.92], [0.625, 21.66, 16.759], [0.593, 25.894, 16.904], [0.083, 29.714, 16.766], [4.042, 15.698, 16.909], [3.885, 19.395, 16.768], [2.34, 23.675, 16.93], [2.141, 28.04, 17.04], [1.825, 31.823, 16.814], [4.466, 15.43, 19.304], [3.991, 19.546, 19.304], [3.516, 23.661, 19.304], [3.041, 27.777, 19.304], [2.565, 31.892, 19.304], [6.272, 13.373, 19.304], [5.797, 17.488, 19.304], [5.321, 21.604, 19.304], [4.846, 25.719, 19.304], [4.371, 29.835, 19.304], [2.09, 15.43, 20.728], [1.615, 19.546, 20.728], [1.14, 23.661, 20.728], [0.664, 27.777, 20.728], [0.189, 31.892, 20.728], [3.896, 13.373, 20.728], [3.42, 17.488, 20.728], [2.945, 21.604, 20.728], [2.47, 25.719, 20.728], [1.995, 29.835, 20.728], [4.704, 13.373, 23.085], [4.229, 17.488, 23.085], [3.753, 21.604, 23.085], [3.278, 25.719, 23.085], [2.803, 29.835, 23.085], [6.034, 15.43, 23.085], [5.559, 19.546, 23.085], [5.084, 23.661, 23.085], [4.609, 27.777, 23.085], [4.133, 31.892, 23.085], [2.328, 13.373, 24.51], [1.852, 17.488, 24.51], [1.377, 21.604, 24.51], [0.902, 25.719, 24.51], [0.427, 29.835, 24.51], [3.658, 15.43, 24.51], [3.183, 19.546, 24.51], [2.708, 23.661, 24.51], [2.232, 27.777, 24.51], [1.757, 31.892, 24.51]]}, "structure_relaxed_by_DFT": {"cell_angstrom": [[4.752, 0.0, 0.0], [-2.376, 20.577, 0.0], [0.0, 0.0, 30.01]], "elements": ["Al", "Al", "Al", "Al", "Al", "O", "O", "O", "O", "O", "O", "O", "O", "O", "O", "O", "O", "O", "O", "O", "Al", "Al", "Al", "Al", "Al", "Al", "Al", "Al", "Al", "Al", "O", "O", "O", "O", "O", "O", "O", "O", "O", "O", "O", "O", "O", "O", "O", "Al", "Al", "Al", "Al", "Al", "Al", "Al", "Al", "Al", "Al", "O", "O", "O", "O", "O", "O", "O", "O", "O", "O", "O", "O", "O", "O", "O", "Al", "Al", "Al", "Al", "Al", "Al", "Al", "Al", "Al", "Al", "O", "O", "O", "O", "O", "O", "O", "O", "O", "O", "O", "O", "O", "O", "O", "Al", "Al", "Al", "Al", "Al", "Ga", "Ga", "Ga", "Ga", "Ga", "Ga", "Ga", "Ga", "Ga", "Ga", "Ga", "Ga", "Ga", "Ga", "Ga", "Ga", "Ga", "Ga", "Ga", "Ga", "Ga", "Ga", "Ga", "Ga", "Ga", "Ga", "Ga", "Ga", "Ga", "Ga", "Ga", "Ga", "Ga", "Ga", "Ga", "Ga", "Ga", "Ga", "Ga", "Ga", "Ga", "Ga", "Ga", "Ga", "Ga", "Ga", "Ga", "Ga", "Ga", "Ga", "Ga", "Ga", "Ga", "Ga", "Ga", "Ga", "Ga", "Ga", "Ga", "Ga"], "positions_angstrom": [[-0.002, 2.741, 5.5], [2.374, 6.857, 5.5], [-0.002, 10.972, 5.5], [2.374, 15.088, 5.5], [-0.002, 19.203, 5.5], [3.876, 1.307, 5.658], [1.5, 5.422, 5.658], [-0.876, 9.538, 5.658], [1.5, 13.653, 5.658], [-0.876, 17.768, 5.658], [1.678, 2.702, 5.659], [-0.698, 6.817, 5.659], [1.678, 10.933, 5.659], [-0.698, 15.048, 5.659], [1.678, 19.164, 5.659], [1.569, 0.101, 5.658], [3.945, 4.216, 5.658], [1.569, 8.332, 5.658], [-0.807, 12.447, 5.658], [1.569, 16.563, 5.658], [2.374, 20.575, 6.536], [2.374, 4.114, 6.536], [-0.002, 8.229, 6.536], [2.374, 12.344, 6.536], [-0.002, 16.46, 6.536], [2.375, 1.37, 6.803], [-0.001, 5.486, 6.803], [2.375, 9.601, 6.803], [-0.001, 13.716, 6.803], [2.375, 17.832, 6.803], [0.897, 20.573, 7.804], [0.897, 4.111, 7.804], [3.273, 8.226, 7.804], [0.897, 12.342, 7.804], [-1.479, 16.457, 7.804], [3.118, 2.836, 7.804], [0.742, 6.952, 7.804], [3.118, 11.067, 7.804], [0.742, 15.183, 7.804], [-1.635, 19.298, 7.804], [0.735, 1.281, 7.804], [3.111, 5.396, 7.804], [0.735, 9.512, 7.804], [3.111, 13.627, 7.804], [0.735, 17.742, 7.804], [0.0, 2.744, 8.661], [2.376, 6.859, 8.661], [0.0, 10.974, 8.661], [2.376, 15.09, 8.661], [0.0, 19.205, 8.661], [0.002, -0.005, 9.142], [2.377, 4.085, 9.124], [0.001, 8.247, 9.143], [2.369, 12.329, 9.117], [0.0, 16.494, 9.146], [1.458, 2.771, 10.001], [3.842, 6.842, 9.996], [1.454, 10.994, 9.979], [-0.92, 15.062, 9.991], [1.472, 19.198, 9.956], [4.022, 4.04, 9.96], [1.635, 8.106, 10.011], [-0.738, 12.261, 9.958], [1.63, 16.315, 10.003], [-0.725, 20.495, 9.976], [4.015, 1.49, 9.954], [1.67, 5.59, 10.023], [-0.756, 9.709, 9.956], [1.659, 13.804, 10.017], [-0.757, 17.934, 9.971], [2.39, 1.347, 10.991], [0.012, 5.476, 10.758], [2.376, 9.592, 10.984], [0.004, 13.717, 10.754], [2.384, 17.859, 10.988], [-0.001, 2.699, 11.23], [2.37, 6.872, 11.317], [-0.02, 10.974, 11.215], [2.345, 15.105, 11.301], [0.017, 19.235, 11.25], [0.878, 1.434, 12.134], [3.198, 5.473, 12.295], [0.88, 9.704, 12.073], [-1.606, 13.682, 12.292], [0.886, 17.892, 12.049], [3.136, 0.052, 12.119], [0.695, 4.238, 12.15], [3.103, 8.26, 12.145], [0.663, 12.471, 12.138], [-1.68, 16.476, 12.133], [3.19, 2.658, 12.056], [0.708, 6.82, 12.227], [3.184, 10.878, 12.076], [0.675, 15.027, 12.22], [-1.555, 19.131, 12.133], [2.402, 20.577, 12.662], [2.339, 3.928, 12.778], [-0.035, 8.428, 12.782], [2.29, 12.141, 12.798], [-0.065, 16.651, 12.714], [4.671, 13.764, 13.489], [4.705, 17.442, 15.118], [3.0, 21.627, 15.323], [2.362, 26.098, 13.493], [2.636, 29.721, 15.235], [4.974, 13.591, 15.875], [6.432, 19.427, 15.377], [4.579, 23.818, 15.25], [2.959, 25.95, 15.823], [4.22, 32.017, 15.268], [2.534, 13.479, 16.985], [1.895, 17.084, 16.907], [0.638, 21.625, 16.752], [0.531, 25.908, 16.88], [0.079, 29.733, 16.763], [4.064, 15.713, 16.889], [3.911, 19.4, 16.774], [2.262, 23.678, 16.962], [2.114, 28.03, 17.029], [1.798, 31.827, 16.82], [4.474, 15.435, 19.291], [3.998, 19.551, 19.291], [3.523, 23.666, 19.291], [3.048, 27.782, 19.291], [2.573, 31.897, 19.291], [6.279, 13.378, 19.291], [5.804, 17.493, 19.291], [5.329, 21.608, 19.291], [4.854, 25.724, 19.291], [4.378, 29.839, 19.291], [2.097, 15.435, 20.716], [1.622, 19.551, 20.716], [1.147, 23.666, 20.716], [0.672, 27.782, 20.716], [0.197, 31.897, 20.716], [3.903, 13.378, 20.716], [3.428, 17.493, 20.716], [2.953, 21.608, 20.716], [2.477, 25.724, 20.716], [2.002, 29.839, 20.716], [4.711, 13.378, 23.073], [4.236, 17.493, 23.073], [3.761, 21.608, 23.073], [3.286, 25.724, 23.073], [2.81, 29.839, 23.073], [6.042, 15.435, 23.073], [5.566, 19.551, 23.073], [5.091, 23.666, 23.073], [4.616, 27.782, 23.073], [4.141, 31.897, 23.073], [2.335, 13.378, 24.498], [1.86, 17.493, 24.498], [1.385, 21.608, 24.498], [0.909, 25.724, 24.498], [0.434, 29.839, 24.498], [3.666, 15.435, 24.498], [3.19, 19.551, 24.498], [2.715, 23.666, 24.498], [2.24, 27.782, 24.498], [1.765, 31.897, 24.498]]}, "notes_on_the_results": {"warnings": ["The first layer's atoms have moved sideways against one another by 1.1 Å in rms, so that layer has turned or rearranged under the rest of the film, and the results are for that structure. In PET-MAD this placing takes 0.90 J/m² to part, against a median of 0.75 for all 16.", "The first layer has been pulled out of shape. For 2 of its 10 Ga, the nearest atom of the film's other layers is 3.85 to 3.97 Å away, against 2.57 Å as it was laid. Parting the film just behind that layer wasn't calculated.", "The ceramic's top, from which the height is taken, is at its highest Al, and 0.52 Å above the bare face's. Of the atoms in its outer 1 Å, 5 of 7 Al have risen by 0.38 to 0.52 Å and 2 of 15 O have risen by 0.16 Å. The rest have kept their heights within 0.1 Å.", "In every placing that PET-MAD tried, some atom left its layer, so this interface is not abrupt.", "Ga(010) is a costly face of α-Ga (1.32 J/m², against 0.75 for (100) by the same method), so it overstates how strongly gallium can hold."]}, "run_times": ["search of a film's placings with PET-MAD (160 atoms): 215 s on 16 vCPUs (AMD EPYC).", "r²SCAN+rVV10 relaxation of a slab, 6 runs (60 to 160 atoms): 142 to 1,118 s each on 16 vCPUs (AMD EPYC, Intel Xeon).", "r²SCAN+rVV10 levels of a slab (160 atoms): 140 s on 16 vCPUs (AMD EPYC)."]}